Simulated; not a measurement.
{"formula": "YAg2", "space_group": "I4/mmm", "property": "relaxed structure and ground state", "method": {"name": "vdW-DF3-opt2", "program": "VASP 6.6.1", "in_general": "The crystal is relaxed with density functional theory in VASP, a plane-wave PAW code, using vdW-DF3-opt2, a nonlocal van der Waals functional, with spin. DFT starts from a learned potential's guess (PET-MAD or PET-OMat) where that lies near the starting structure, and from the starting structure too where the guess goes far. A few collinear magnetic orders are tried wherever a moment survives, and the relaxation keeps the starting symmetry unless such an order lowers it. All this is at 0 K, for perfectly ordered crystals, without zero-point energy, spin–orbit coupling or a Hubbard U. VASP gives the energies, forces and stresses, and our own optimiser moves the atoms and the cell, with the stress corrected for the finite cutoff."}, "values": {"volume_Å3_per_atom": 20.98, "density_g_per_cm3": 8.04, "formation_energy_eV_per_atom": -0.371, "band_gap_eV": 0.0, "magnetic_order": "none"}, "structure": {"cell": {"a": 3.707, "c": 9.16}, "sites": [["Y", "2a", 0, 0, 0], ["Ag", "4e", 0, 0, 0.3303]], "relaxed_in": "vdW-DF3-opt2", "starting_structure": "a calculated one from the Materials Project", "before_relaxation": {"space_group": "I4/mmm", "cell": {"a": 3.72, "c": 9.217}, "sites": [["Y", "2a", 0, 0, 0], ["Ag", "4e", 0, 0, 0.3293]]}}, "notes_on_the_results": {"notes": ["Relaxed YAg₂: space group I4/mmm, 3 atoms in the primitive cell, 20.98 Å³ per atom, 8.04 g/cm³", "Neighbours: Y has 10 Ag (2 at 3.03 and 8 at 3.05 Å). Ag has 5 Ag (4 at 3.01 and 1 at 3.11 Å) and 5 Y (1 at 3.03 and 4 at 3.05 Å). The shortest Y–Y distance is 3.71 Å.", "Formation energy: −0.371 eV per atom, from hcp Y (space group P6_3/mmc) and fcc Ag (space group Fm-3m).", "Magnetism: no moments. No lower state came from starting with parallel spins.", "Band gap (vdW-DF3-opt2): none, so it is a metal. The density of states at the Fermi level, averaged over about 0.1 eV, is 0.41 per eV per atom."]}, "run_times": {"this_calculation": ["VASP, vdW-DF3-opt2 single point, 3 runs (3 atoms, light settings): from 24 s (400 k-points) to 38 s (400 k-points, spin-polarised) on 16 vCPUs, summing to 96 s.", "The learned potential PET-OMat, finite-difference Hessian to precondition DFT's relaxation, 2 runs (3 atoms): 9 to 11 s each on 4 vCPUs (AMD EPYC).", "VASP, vdW-DF3-opt2 relaxation, 2 runs (3 atoms, 3 steps): 84 s (288 k-points) and 3.2 min (1,600 k-points) on 16 vCPUs (Intel Xeon).", "VASP, vdW-DF3-opt2 single point with band energies (3 atoms, 864 k-points, bands at 153 k-points): 68 s on 16 vCPUs (AMD EPYC).", "Together these used 2.0 vCPU-hours."]}}